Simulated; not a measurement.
{"formula": "CaAl2", "space_group": "Fd-3m", "property": "relaxed structure and ground state", "method": {"name": "r²SCAN", "program": "ABINIT 10.8.3", "in_general": "The crystal is relaxed with density functional theory in ABINIT, a plane-wave PAW code, using r²SCAN, a meta-GGA functional, with spin. DFT starts from a learned potential's guess (PET-MAD or PET-OMat) where that lies near the starting structure, and from the starting structure too where the guess goes far. A few collinear magnetic orders are tried wherever a moment survives, and the relaxation keeps the starting symmetry unless such an order lowers it. All this is at 0 K, for perfectly ordered crystals, without zero-point energy, spin–orbit coupling, a Hubbard U or long-range dispersion forces. ABINIT's PAW files are the JTH set, which was made with PBE."}, "structure": {"origin_choice": 2, "cell": {"a": 7.977}, "sites": [["Ca", "8a", 0.125, 0.125, 0.125], ["Al", "16d", 0.5, 0.5, 0.5]], "relaxed_in": "r²SCAN", "starting_structure": "a measured one from the Crystallography Open Database", "before_relaxation": {"space_group": "Fd-3m", "origin_choice": 2, "cell": {"a": 8.02}, "sites": [["Ca", "8a", 0.125, 0.125, 0.125], ["Al", "16d", 0.5, 0.5, 0.5]]}}, "values": {"volume_Å3_per_atom": 21.15, "density_g_per_cm3": 2.46, "formation_energy_eV_per_atom": -0.37, "band_gap_eV": 0.0, "magnetic_order": "none"}, "measured": ["Measured at an unlisted temperature: a = 8.020 Å (Zeitschrift für Kristallographie 100, 540, 1939; COD 1010450). Cells that old were often given in kX units, and so may be 0.2% too short. The relaxed volume is 1.6% smaller."], "notes_on_the_results": {"notes": ["Relaxed CaAl₂: space group Fd-3m, 6 atoms in the primitive cell, 21.15 Å³ per atom, 2.46 g/cm³", "Neighbours: Ca has 12 Al at 3.31 Å and 4 Ca at 3.45 Å. Al has 6 Al at 2.82 Å and 6 Ca at 3.31 Å [icosahedron].", "Formation energy: −0.370 eV per atom, from fcc Ca (space group Fm-3m) and fcc Al (space group Fm-3m).", "Magnetism: no moments survive from a start with parallel spins.", "Band gap (r²SCAN): none, so it is a metal. The density of states at the Fermi level, averaged over about 0.1 eV, is 0.42 per eV per atom."]}, "run_times": {"this_calculation": ["ABINIT, r²SCAN single point, 2 runs (6 atoms): 60 s (4×4×4 k-mesh, spin-polarised, light settings) and 60 s (7×7×7 k-mesh) on 16 vCPUs (AMD EPYC).", "The learned potential PET-OMat, finite-difference Hessian to precondition DFT's relaxation (6 atoms): 8 s on 4 vCPUs (AMD EPYC).", "ABINIT, r²SCAN relaxation (6 atoms, 6×6×6 k-mesh, 3 steps): 2.4 min on 16 vCPUs (AMD EPYC).", "ABINIT, r²SCAN single point with band energies (6 atoms, 7×7×7 k-mesh, bands at 45 k-points): 63 s on 16 vCPUs (Intel Xeon).", "Together these used 87 vCPU-minutes."]}}